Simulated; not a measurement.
{"formula": "MoN", "space_group": "P6_3mc", "property": "relaxed structure and ground state", "method": {"name": "PBEsol", "program": "dft", "in_general": "The crystal is relaxed with density functional theory in a plane-wave PAW code, using PBEsol, a GGA functional, with spin. DFT starts from a learned potential's guess (PET-MAD or PET-OMat) where that lies near the starting structure, and from the starting structure too where the guess goes far. A few collinear magnetic orders are tried wherever a moment survives, and the relaxation keeps the starting symmetry unless such an order lowers it. All this is at 0 K, for perfectly ordered crystals, without zero-point energy, spin–orbit coupling, a Hubbard U or long-range dispersion forces."}, "structure": {"cell": {"a": 5.682, "c": 5.621}, "sites": [["Mo", "2a", 0, 0, 0], ["Mo", "6c", 0.4896, 0.5104, 0.0072], ["N", "2b", "1/3", "2/3", 0.7372], ["N", "6c", 0.1666, 0.8334, 0.2618]], "relaxed_in": "PBEsol", "starting_structure": "a measured one from the Crystallography Open Database", "before_relaxation": {"space_group": "P6_3mc", "cell": {"a": 5.737, "c": 5.619}, "sites": [["Mo", "2a", 0, 0, 0], ["Mo", "6c", 0.4885, 0.5115, 0], ["N", "2b", "1/3", "2/3", 0.73], ["N", "6c", 0.1676, 0.8324, 0.2575]]}}, "values": {"volume_Å3_per_atom": 9.82, "density_g_per_cm3": 9.29, "formation_energy_eV_per_atom": -0.603, "band_gap_eV": 0.0, "magnetic_order": "none"}, "measured": ["Measured at an unlisted temperature: a = 5.737 Å and c = 5.619 Å (Bull et al., Journal of Solid State Chemistry 177, 1488, 2004; COD 1532798). The relaxed volume is 1.9% smaller. In the measured cell, the relaxed fractional coordinates put every atom within 0.03 Å of its measured place."], "notes_on_the_results": {"notes": ["Relaxed MoN: space group P6_3mc, 16 atoms in the primitive cell, 9.82 Å³ per atom, 9.29 g/cm³", "Neighbours: Mo1 has 6 N (3 at 2.12 and 3 at 2.20 Å) and 8 Mo (2 at 2.81 and 6 at 2.84 Å) [MoN₆ octahedron, angles 80 to 98°]. Mo2 has 6 N at 2.14 to 2.18 Å and 8 Mo at 2.66 to 3.02 Å [MoN₆ octahedron, angles 81 to 103°]. N1 has 6 Mo (3 at 2.16 and 3 at 2.17 Å). N2 has 6 Mo at 2.12 to 2.20 Å.", "Formation energy: −0.603 eV per atom, from bcc Mo (space group Im-3m) and N₂ molecules.", "Magnetism: no moments. No lower state came from starting with parallel spins.", "Band gap (PBEsol): none, so it is a metal. The density of states at the Fermi level, averaged over about 0.1 eV, is 0.37 per eV per atom."]}, "run_times": {"this_calculation": ["PBEsol single point, 4 runs (16 atoms): from 6 s (4×4×4 k-mesh, spin-polarised) to 11 s (252 k-points, spin-polarised, light settings) on 4 vCPUs (AMD EPYC), summing to 34 s.", "PBEsol relaxation (16 atoms, 7×7×7 k-mesh, 8 steps): 19 s on 4 vCPUs (AMD EPYC).", "PBEsol relaxation (16 atoms, 9×9×9 k-mesh, 5 steps): 17 s on 16 vCPUs (Intel Xeon).", "PBEsol single point with band energies (16 atoms, 7×7×7 k-mesh, bands at 133 k-points): 23 s on 16 vCPUs (Intel Xeon).", "Together these used 14 vCPU-minutes."]}}